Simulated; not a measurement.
{"formula": "C13H15ClN2O4", "space_group": "P-1", "property": "spin–orbit splittings at the band edges", "method": {"name": "r²SCAN with spin–orbit coupling", "program": "dft", "known_error": "In our tests on 11 semiconductors with no atom heavier than tellurium, r²SCAN's split-off energies were typically 5% under the measured ones (in Carrier and Wei, arXiv:cond-mat/0403409), while its gaps are usually too narrow, and its spin splittings have had only one test against measurement (Sakano et al., arXiv:1205.3005)."}, "notes": ["The bands, and so the gap, were made self-consistent with spin–orbit coupling, with no atom moved.", "The crystal has an inversion, which with time reversal keeps every level twofold, so no band's spins are split.", "Coordinates of k are in the reciprocal axes of the conventional cell."], "caution": "The crystal's structure or ground state is in some doubt; see the notes after the results.", "structure": {"cell": {"a": 8.307, "b": 8.844, "c": 9.46, "alpha": 107.67, "beta": 99.94, "gamma": 96.14}, "sites": [["C", "2i", -0.001, 0.0127, 0.2535], ["C", "2i", 0.0142, 0.8178, 0.6751], ["C", "2i", 0.048, 0.2596, 0.9466], ["C", "2i", 0.0919, 0.0899, 0.8989], ["C", "2i", 0.1301, 0.5898, 0.6821], ["C", "2i", 0.2609, 0.5425, 0.7836], ["C", "2i", 0.3013, 0.9227, 0.5184], ["C", "2i", 0.3237, 0.7707, 0.4335], ["C", "2i", 0.3988, 1.0003, 0.6657], ["C", "2i", 0.445, 0.6967, 0.4922], ["C", "2i", 0.458, 0.2264, 0.3624], ["C", "2i", 0.481, 0.2352, 0.8812], ["C", "2i", 0.4817, 0.076, 0.2751], ["H", "2i", 0.0088, 0.5167, 0.6612], ["H", "2i", 0.047, 0.3144, 0.8583], ["H", "2i", 0.0744, 0.7485, 0.0262], ["H", "2i", 0.1613, 0.5799, 0.573], ["H", "2i", 0.1856, 0.1241, 0.5139], ["H", "2i", 0.23, 0.5536, 0.8936], ["H", "2i", 0.2468, 0.7139, 0.3207], ["H", "2i", 0.2699, 0.4169, 0.728], ["H", "2i", 0.3816, 0.6164, 0.8023], ["H", "2i", 0.3612, 0.2812, 0.3153], ["H", "2i", 0.3914, 0.752, 0.1342], ["H", "2i", 0.4041, 0.0194, 0.1626], ["H", "2i", 0.4448, 0.3529, 0.9191], ["H", "2i", 0.4647, 0.5803, 0.4237], ["H", "2i", 0.4696, 0.1747, 0.9648], ["O", "2i", 0.0665, 0.2608, 0.4533], ["O", "2i", 0.1181, 0.7569, 0.7572], ["O", "2i", 0.1899, 0.0473, 0.9843], ["O", "2i", 0.3694, 0.1485, 0.7396], ["N", "2i", 0.0981, 0.9377, 0.3233], ["N", "2i", 0.1885, 1.0053, 0.4584], ["Cl", "2i", 0.1898, 0.3924, 0.1131]], "relaxed_in": "r²SCAN+rVV10", "starting_structure": "a measured one from the Crystallography Open Database"}, "values": {"r²SCAN_gap_without_the_coupling_eV": 1.85, "r²SCAN_gap_with_the_coupling_eV": 1.85, "valence_top_at": "zone-boundary point k = (0.5, −0.5, 0)", "conduction_bottom_at": "zone-boundary point k = (0, 0, 0.5)", "valence_spin_splitting_meV": 0, "valence_spin_splitting_coefficient_α_eV_Å": 0, "conduction_spin_splitting_meV": 0, "conduction_spin_splitting_coefficient_α_eV_Å": 0}, "ground_state": {"method": "r²SCAN+rVV10", "program": "dft", "energy_above_hull_meV_per_atom": 285, "magnetic_order": "none"}, "notes_on_the_results": {"notes": ["Without the coupling, neither edge is a threefold level that lies clear of the other bands, so no split-off energy is given.", "The remaining notes are on the crystal's structure and ground state.", "Its volume ends 9% smaller than in the measured structure from which it began. The calculation leaves out thermal and zero-point expansion.", "In our tests on crystals of molecules, so narrow a gap in r²SCAN+rVV10 was typically 25 to 40% narrower than HSE06's, which may itself be too narrow."]}, "run_times": {"this_property": ["r²SCAN single point, 2 runs (70 atoms): 14 s (18 k-points) and 30 s (80 k-points) on 16 vCPUs (Intel Xeon).", "r²SCAN single point with band energies, 3 runs (70 atoms, 18 k-points): from 21 s (bands at 29 k-points) to 45 s (bands at 77 k-points) on 16 vCPUs (Intel Xeon), summing to 88 s.", "r²SCAN+SOC single point with band energies (70 atoms, 18 k-points, with a search for the band edges over many further k-points): 48 s on 16 vCPUs (Intel Xeon).", "Together these used 48 vCPU-minutes."]}}